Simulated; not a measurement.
{"formula": "Al2CS", "space_group": "I-42d", "property": "surface energy and band edges", "of": {"face": "(0 0 1)", "termination": "half a plane of Al, with CS at 1.21 Å beneath it as cut"}, "method": {"name": "r²SCAN on a slab, with HSE06 for the band edges that are marked so", "program": "dft", "known_error": "In our tests on ten faces, ionisation energies were on average 0.4 eV off in HSE06 and 0.8 in r²SCAN, and up to 1.1 and 1.7 too low (MgO), and seven faces' affinities 0.3 and 0.4 eV off on average, and up to 0.9 and 1.2; the surface energy is untested."}, "notes": ["The band edges are the crystal's own, and leave out the face's states in the gap.", "The cut leaves half of one plane on each side, and a face that ends in a whole plane can have very different values.", "The cut breaks 8.0 Al–C (1.95 Å) and 8.0 Al–S (2.38 Å) bonds per nm², for the two new faces together.", "The slab is bare and stoichiometric. A learned potential (PET-OMat) chose its cut and starting positions, from which r²SCAN relaxed it, with its middle held. A reconstruction may have been missed.", "The remaining notes are on the crystal's structure and ground state.", "The gap in r²SCAN is typically 20 to 30% too narrow, by our tests."], "structure": {"cell": {"a": 5.015, "c": 9.68}, "sites": [["Al", "8d", 0.1762, 0.25, 0.125], ["C", "4a", 0, 0, 0], ["S", "4b", 0, 0, 0.5]], "relaxed_in": "r²SCAN", "starting_structure": "a calculated one from the Open Quantum Materials Database", "slab": {"atoms": 80, "thickness_A": 24.2, "surface_cell": {"a": 5.01, "b": 10.03, "gamma": 90.0}}}, "values": {"surface_energy_J_per_m2": 2.54, "ionisation_energy_eV": 5.51, "electron_affinity_eV": 3.43, "ionisation_energy_hse06_eV": 5.81, "electron_affinity_hse06_eV": 3.29, "gap_at_face_eV": 0.3, "filled_surface_states_above_valence_top_eV": 1.1, "empty_surface_states_below_conduction_bottom_eV": 0.68, "tensile_surface_stress_averaged_over_directions_N_per_m": -0.5, "outer_atoms_move_out_from_slab_middle_A": {"Al": -0.41}}, "ground_state": {"method": "r²SCAN", "program": "dft", "energy_above_hull_meV_per_atom": 0, "magnetic_order": "none"}, "run_times": {"this_property": ["The learned potential PET-OMat, first guess at the structure, which DFT may not use (8 atoms): 7 s on 4 vCPUs (Intel Xeon).", "The learned potential PET-OMat, screening and relaxations of candidate slabs, 4 runs (at most 128 atoms): from 43 s (1 face) to 4.4 min (13 faces) on 16 vCPUs (Intel Xeon), summing to 6.7 min.", "r²SCAN relaxation in a fixed cell (24 atoms, 9 k-points, cell with vacuum, 5 steps): 41 s on 4 vCPUs (Intel Xeon Platinum 8175M).", "r²SCAN relaxation in a fixed cell, 6 runs (cell with vacuum): from 16 s (40 atoms, 9 k-points, 5 steps) to 1.7 min (80 atoms, 24 k-points, 6 steps) on 16 vCPUs (AMD EPYC), summing to 4.2 min.", "r²SCAN single point, 9 runs: from 5 s (8 atoms, 96 k-points) to 78 s (8 atoms, 1,656 k-points) on 4 vCPUs, summing to 3.6 min.", "r²SCAN single point, 14 runs: from 15 s (48 atoms, 8 k-points, cell with vacuum) to 2.5 min (80 atoms, 54 k-points, cell with vacuum) on 16 vCPUs (AMD EPYC), summing to 13 min.", "r²SCAN single point with band energies, 2 runs (cell with vacuum): 31 s (40 atoms, 16 k-points, bands at 20 k-points) and 63 s (80 atoms, 18 k-points, bands at 18 k-points) on 16 vCPUs (AMD EPYC).", "r²SCAN single point with band energies (8 atoms, 75 k-points, bands at 1 k-point): 5 s on 4 vCPUs (AMD EPYC).", "HSE06 single point with band energies (8 atoms, 75 k-points, bands at 2 k-points): 12 s on 16 vCPUs (AMD EPYC).", "HSE06 single point, 3 runs (cell with vacuum): from 40 s (24 atoms, 4 k-points) to 18 min (48 atoms, 12 k-points) on 16 vCPUs (AMD EPYC), summing to 30 min.", "Together these used 15 vCPU-hours.", "These runs were for 5 cuts of its faces together."]}}